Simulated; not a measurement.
{"material": "amorphous La₀.₅Ta₀.₅O₁.₇₁N₀.₁₉ on InAs", "family": "amorphous insulators on silicon, germanium and other cubic channels", "design": {"channel": "InAs", "host": "La", "guest": "Ta", "share": 0.5, "nitrogen": 0.1}, "what": "one cell of amorphous La₀.₅Ta₀.₅O₁.₇₁N₀.₁₉", "formula": "La16Ta16N6O55", "method": "Quenched from the melt with the learned potential PET-MAD, which also gave the vibrations, and relaxed with its cell in r²SCAN (our DFT code). The gap with vibrations is from one snapshot, so its difference from the gap at rest is noisy. A gap is at Γ. It passes over one filled level for every 20 anions, and up to as many empty ones that are spread over fewer than ten atoms. The optical permittivity is from r²SCAN in VASP.", "check_against_measurements": {"summary": "This method failed its check, against internal photoemission from one group on 12 channels and photoemission from seven groups on silicon. Between channels, a change in the insulator's conduction edge over the channel's valence edge was 0.68 eV off (root mean square), where 0.5 was allowed and predicting no change gives 0.70. A change of insulator was 0.69 eV off for electrons, against 0.64, and 0.87 for holes, against 0.92. Without silica, both were about twice as far off as predicting no change. Against internal photoemission, the conduction edges of insulators other than silica lay 0.5 eV too low on silicon, on average, and 0.5 eV too high on germanium. Barriers for holes were 0.7 eV too high on average, and Al₂O₃'s and HfO₂'s on silicon 0.9 to 2.3 eV too high. Nine of the alloy channels weren't compared, SiGe among them. The channel's gap, which the barrier for electrons subtracts, is unchecked, as are the density, the permittivity and the bonds.", "properties": {}}, "caveats": ["By our own rule, a cell is partly crystallised if its cations' strongest Bragg peak is over half a perfect crystal's. Glassy ones have 0.15 to 0.4 of it, and some lie between.", "The hybrid's gaps of these glasses can miss those of real films by about 2 eV either way. Silica's is 9.9 eV against a measured 8.9 (Afanas'ev and Stesmans, 2000)."], "quench_ps": 14.1, "partly_crystallised": false, "density_g_cm3": 6.825, "optical_permittivity_zz": 4.128, "gap_ev": {"r2scan": 3.658, "hse06": 4.631, "dielectric_dependent_pbe0": 5.326, "dielectric_dependent_pbe0_with_vibrations": 4.927}, "cations": {"La": {"anions_around": 6.938, "median_bond_angstrom": 2.527}, "Ta": {"anions_around": 5.625, "median_bond_angstrom": 1.969}}, "largest_force_left_ev_angstrom": 0.318, "structure_from_learned_potential": {"lattice_angstrom": [[11.395, 0.0, 0.0], [0.0, 11.395, 0.0], [0.0, 0.0, 11.395]], "sites_fractional": [["La", 0.509, 0.7805, 0.9375], ["O", 0.7726, 0.1801, 0.3581], ["Ta", 0.3679, 0.8623, 0.2307], ["La", 0.059, 0.6302, 0.5315], ["O", 0.3422, 0.7735, 0.0985], ["La", 0.6811, 0.5635, 0.1735], ["Ta", 0.3528, 0.0768, 0.9899], ["Ta", 0.931, 0.6775, 0.8317], ["O", 0.6496, 0.5364, 0.6295], ["La", 0.558, 0.2125, 0.4186], ["O", 0.5513, 0.481, 0.0066], ["O", 0.433, 0.4574, 0.7806], ["La", 0.6608, 0.1206, 0.9925], ["O", 0.7272, 0.0353, 0.1862], ["N", 0.6218, 0.6368, 0.8346], ["O", 0.833, 0.987, 0.605], ["O", 0.9531, 0.1982, 0.5678], ["Ta", 0.4931, 0.3417, 0.1406], ["N", 0.9865, 0.2322, 0.2954], ["O", 0.3751, 0.5064, 0.5497], ["Ta", 0.5162, 0.0092, 0.7058], ["O", 0.4758, 0.6888, 0.646], ["La", 0.037, 0.1051, 0.9415], ["O", 0.3338, 0.4092, 0.0707], ["O", 0.2193, 0.9946, 0.9277], ["O", 0.5293, 0.9145, 0.2806], ["O", 0.6539, 0.3096, 0.1092], ["O", 0.0635, 0.011, 0.745], ["Ta", 0.5837, 0.4774, 0.8482], ["Ta", 0.7753, 0.4994, 0.5111], ["O", 0.1983, 0.5437, 0.3988], ["La", 0.7881, 0.2034, 0.7032], ["O", 0.8611, 0.5908, 0.9456], ["La", 0.1904, 0.1362, 0.2701], ["O", 0.7048, 0.3612, 0.8388], ["O", 0.2177, 0.9089, 0.2703], ["Ta", 0.3596, 0.5976, 0.7107], ["Ta", 0.6576, 0.8777, 0.1781], ["O", 0.3493, 0.0016, 0.6882], ["Ta", 0.6722, 0.7091, 0.6799], ["O", 0.1179, 0.63, 0.1696], ["O", 0.5869, 0.8624, 0.735], ["O", 0.3677, 0.2678, 0.5005], ["O", 0.8371, 0.6426, 0.5767], ["O", 0.5587, 0.0623, 0.5578], ["O", 0.3425, 0.6977, 0.8439], ["N", 0.497, 0.4685, 0.2499], ["O", 0.0024, 0.549, 0.7396], ["O", 0.0712, 0.3766, 0.0461], ["O", 0.3762, 0.7295, 0.3301], ["Ta", 0.2125, 0.3511, 0.9758], ["La", 0.0398, 0.8171, 0.2027], ["O", 0.1975, 0.4735, 0.8529], ["O", 0.2214, 0.6661, 0.6526], ["Ta", 0.8958, 0.2685, 0.4347], ["O", 0.8628, 0.1795, 0.0588], ["O", 0.8548, 0.041, 0.8437], ["O", 0.459, 0.9912, 0.8945], ["O", 0.8584, 0.4723, 0.1709], ["O", 0.6954, 0.553, 0.3824], ["O", 0.0166, 0.8025, 0.6622], ["N", 0.8112, 0.7791, 0.7664], ["La", 0.3087, 0.5817, 0.1962], ["O", 0.4596, 0.2192, 0.2466], ["O", 0.6502, 0.9141, 0.0162], ["O", 0.2176, 0.3389, 0.3212], ["O", 0.7788, 0.7851, 0.2383], ["O", 0.9917, 0.7398, 0.379], ["O", 0.6114, 0.1239, 0.7817], ["O", 0.0278, 0.0397, 0.138], ["O", 0.3786, 0.0152, 0.1352], ["O", 0.1698, 0.2585, 0.8311], ["La", 0.8301, 0.8402, 0.4443], ["Ta", 0.8873, 0.1068, 0.2228], ["O", 0.4564, 0.2119, 0.9936], ["O", 0.9499, 0.3117, 0.8016], ["N", 0.9239, 0.4419, 0.4473], ["La", 0.5063, 0.6287, 0.4482], ["O", 0.9179, 0.9744, 0.3181], ["La", 0.2012, 0.846, 0.7759], ["La", 0.8523, 0.38, 0.998], ["Ta", 0.912, 0.927, 0.7291], ["La", 0.0387, 0.4619, 0.2566], ["N", 0.1489, 0.3748, 0.5977], ["O", 0.0291, 0.7875, 0.9014], ["O", 0.225, 0.1933, 0.0413], ["O", 0.736, 0.3288, 0.5346], ["La", 0.1963, 0.1381, 0.6188], ["O", 0.6489, 0.7674, 0.5224], ["O", 0.574, 0.7336, 0.1319], ["Ta", 0.2654, 0.398, 0.4726], ["Ta", 0.0843, 0.3976, 0.7497], ["O", 0.1802, 0.079, 0.4492]]}, "structure_after_r2scan": {"lattice_angstrom": [[11.571, 0.079, 0.174], [0.079, 11.189, 0.01], [0.174, 0.01, 11.431]], "sites_fractional": [["La", 0.4796, 0.8085, 0.9397], ["O", 0.7739, 0.2113, 0.3399], ["Ta", 0.4001, 0.8646, 0.2268], ["La", 0.0649, 0.6362, 0.5149], ["O", 0.3262, 0.7702, 0.1168], ["La", 0.6759, 0.5809, 0.185], ["Ta", 0.3505, 0.0744, 0.9774], ["Ta", 0.9034, 0.6532, 0.7916], ["O", 0.6715, 0.5366, 0.668], ["La", 0.5796, 0.151, 0.3175], ["O", 0.5852, 0.4657, 0.021], ["O", 0.476, 0.4532, 0.8037], ["La", 0.6702, 0.134, 0.9665], ["O", 0.7258, 0.0527, 0.1745], ["N", 0.5956, 0.6616, 0.856], ["O", 0.8524, 0.9952, 0.6092], ["O", 0.962, 0.206, 0.5435], ["Ta", 0.4779, 0.3617, 0.1372], ["N", 0.9891, 0.2506, 0.2762], ["O", 0.3819, 0.4478, 0.5901], ["Ta", 0.5209, 0.0307, 0.6711], ["O", 0.4628, 0.6645, 0.6548], ["La", 0.0453, 0.0986, 0.9373], ["O", 0.3277, 0.4369, 0.0778], ["O", 0.2327, 0.9688, 0.9319], ["O", 0.5527, 0.9426, 0.279], ["O", 0.6112, 0.2554, 0.13], ["O", 0.0663, 0.9799, 0.752], ["Ta", 0.6207, 0.4889, 0.857], ["Ta", 0.7812, 0.5072, 0.5235], ["O", 0.279, 0.5666, 0.4366], ["La", 0.805, 0.2007, 0.6913], ["O", 0.7952, 0.5629, 0.8822], ["La", 0.2076, 0.177, 0.2804], ["O", 0.7213, 0.3349, 0.8547], ["O", 0.2773, 0.9613, 0.2698], ["Ta", 0.3548, 0.5658, 0.7361], ["Ta", 0.6668, 0.8912, 0.1549], ["O", 0.3661, 0.0537, 0.6417], ["Ta", 0.6373, 0.7185, 0.6992], ["O", 0.1041, 0.6595, 0.2855], ["O", 0.5545, 0.8701, 0.7187], ["O", 0.2936, 0.2332, 0.4667], ["O", 0.8942, 0.5788, 0.6272], ["O", 0.5958, 0.0416, 0.5232], ["O", 0.3364, 0.6787, 0.8614], ["N", 0.4932, 0.4771, 0.2532], ["O", 0.0161, 0.5119, 0.8185], ["O", 0.0978, 0.3792, 0.0285], ["O", 0.4053, 0.744, 0.3397], ["Ta", 0.2491, 0.3351, 0.972], ["La", 0.0638, 0.8875, 0.2998], ["O", 0.2448, 0.4457, 0.8347], ["O", 0.2168, 0.6321, 0.6754], ["Ta", 0.8989, 0.2867, 0.4195], ["O", 0.8671, 0.1906, 0.0465], ["O", 0.8558, 0.0308, 0.8456], ["O", 0.4555, 0.0261, 0.8599], ["O", 0.8488, 0.4937, 0.1378], ["O", 0.6874, 0.5437, 0.3958], ["O", 0.014, 0.7662, 0.685], ["N", 0.7903, 0.7805, 0.7414], ["La", 0.2945, 0.5909, 0.2335], ["O", 0.4086, 0.236, 0.2319], ["O", 0.6614, 0.9206, 0.9933], ["O", 0.1957, 0.3939, 0.3261], ["O", 0.7685, 0.7857, 0.2225], ["O", 0.9547, 0.7915, 0.4446], ["O", 0.621, 0.1346, 0.7498], ["O", 0.0212, 0.0371, 0.1403], ["O", 0.4336, 0.9937, 0.0897], ["O", 0.1873, 0.236, 0.83], ["La", 0.7771, 0.8803, 0.4495], ["Ta", 0.8912, 0.1257, 0.2072], ["O", 0.405, 0.244, 0.9691], ["O", 0.9732, 0.2743, 0.7961], ["N", 0.9205, 0.4616, 0.4219], ["La", 0.4914, 0.5973, 0.4647], ["O", 0.89, 0.9981, 0.321], ["La", 0.1645, 0.7896, 0.8203], ["La", 0.8836, 0.3938, 0.9658], ["Ta", 0.9069, 0.9142, 0.7346], ["La", 0.0202, 0.4763, 0.2295], ["N", 0.1317, 0.3862, 0.5971], ["O", 0.9785, 0.7524, 0.8993], ["O", 0.2169, 0.1761, 0.0518], ["O", 0.7594, 0.3422, 0.5421], ["La", 0.17, 0.108, 0.5951], ["O", 0.66, 0.7294, 0.5283], ["O", 0.5518, 0.7661, 0.1336], ["Ta", 0.2599, 0.3978, 0.4872], ["Ta", 0.1031, 0.3777, 0.7599], ["O", 0.1284, 0.0397, 0.4248]]}, "run_times": ["r²SCAN and HSE06 on the channel's crystal in our DFT code (8 atoms): 52 s on 16 vCPUs (AMD EPYC).", "melt, quench and vibrations of the glass with PET-MAD, 6 runs (93 atoms): 976 to 1,586 s each on 4 vCPUs (Intel Xeon).", "r²SCAN relaxation of the glass in our DFT code, 6 runs (93 atoms): 315 to 918 s each on 16 vCPUs (Intel Xeon).", "levels of the glass in our DFT code, once with HSE06 and twice with dielectric-dependent PBE0, 6 runs (93 atoms): 209 to 682 s each on 16 vCPUs (AMD EPYC, Intel Xeon).", "melt and quench of the insulator on the channel with PET-MAD, 10 runs (239 atoms): 629 to 1,453 s each on 16 vCPUs (AMD EPYC, Intel Xeon).", "r²SCAN relaxation of the stack in our DFT code, 10 runs (239 atoms): 342 to 2,094 s each on 16 vCPUs (AMD EPYC, Intel Xeon)."]}